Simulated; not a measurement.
{"formula": "CrVO4", "space_group": "Cmcm", "property": "lattice thermal conductivity", "of": {"temperature_K": 600}, "method": {"name": "the phonons' Boltzmann equation with three-phonon, four-phonon and isotope scattering but none by spins, and wave-like tunnelling between branches, on forces from r²SCAN+U", "program": "The DFT code, phono3py 4.13 and FourPhonon 1.3, with our own scripts for the force constants", "known_error": "In our test of r²SCAN near 300 K on 44 crystals that are bonded in three dimensions, it lay typically 13% above single crystals' measured values and 50% above polycrystals', and one in ten was off by a factor of 2. None of those was a metal or a magnet, or held hydrogen."}, "notes": ["The crystal is taken as perfectly ordered, and any mixing of its elements on one kind of site, as in a solid solution, would usually lower the conductivity, and greatly if their masses differ widely.", "The conductivity is a mean over directions, for the perfect lattice as it is at 0 K, whether or not that survives to this temperature.", "The force constants were fitted to the forces in 118 randomly displaced supercells, with Born charges found by perturbation theory with PBEsol+U, on the crystal as relaxed in that, with a U of 2.8 eV on Cr and 2.4 eV on V.", "The forces are those of the antiferromagnetic state that was calculated, at 0 K. Heat that the spins carry is left out, and so is their scattering of phonons. That scattering would lower the lattice's part, above all where the spins are disordered. In our test at 300 K, MnF₂, MnO and MnTe, and NiO and Fe₂O₃ with a U, came out at 0.7 to 1.4 times their measured conductivities, but Cr₂O₃ at 3.4 times.", "The strongest bonds set the cubic forces' share, which says little of a loosely held atom.", "The carriers' medians are weighted by the heat that each mode carries, and that of the free path needn't be the product of the other two. These medians follow whichever modes still carry the heat, so more scattering can raise them.", "Branches are counted from the lowest at each wavevector.", "The phonons' mesh has 810 wavevectors, and a listed mode's share of the heat is that of all its equivalent wavevectors together. The modes nearest Γ also stand for the longer waves that the mesh misses, so their shares, and those of the lowest frequencies, depend on the mesh.", "Tunnelling between branches is in the conductivity, and is left out of the shares of the heat and of the medians.", "The grains' walls are taken to scatter every phonon. The values by axis within one grain have the bulk crystal's tunnelling.", "An element's sites are numbered in the order in which the structure lists them.", "The heat capacity and the diffusivity too are the vibrations' alone.", "Wavevectors q are in the reciprocal axes of the conventional cell.", "The remaining notes are on the crystal's structure and ground state.", "In our tests on oxides, the gap in r²SCAN with a U missed measured ones by 0.5 eV on average, and was about as often too wide as too narrow.", "r²SCAN+U can choose the wrong magnetic order, or give one to a crystal that really has none."], "values": {"conductivity_W_per_m_K": 13, "conductivity_by_axis_W_per_m_K": {"a": 13, "b": 12, "c": 13}, "isotopically_pure_conductivity_W_per_m_K": 13, "conductivity_in_100_nm_grains_W_per_m_K": 8.6, "conductivity_by_axis_within_one_100_nm_grain_W_per_m_K": {"a": 8.7, "b": 7.9, "c": 9.3}, "frequency_below_which_heat_is_carried_in_100_nm_grains_cm-1": {"50%": 121, "90%": 295}, "percent_of_heat_by_the_lowest_three_branches_in_100_nm_grains": 63, "lattice_thermal_diffusivity_mm2_per_s": 3.9, "isochoric_heat_capacity_MJ_per_m3_K": 3.23, "heat_carriers": {"median_free_path_nm": 28, "median_speed_km_per_s": 3.6, "median_lifetime_ps": 7.0, "percent_of_heat_capacity_that_carries_half_the_heat": 1.6}, "frequency_below_which_heat_is_carried_cm-1": {"50%": 101, "90%": 261}, "percent_of_heat_by_frequency_cm-1": {"0 to 50": 21, "50 to 100": 29, "100 to 150": 24, "150 to 200": 10, "200 to 250": 5, "250 to 300": 5, "300 to 350": 2, "over 350": 5}, "percent_of_heat_by_branch": {"1": 27, "2": 24, "3": 22, "4": 5, "5": 4, "6": 3, "7 to 36": 16}, "modes_that_carry_the_most_heat": [{"branch": 3, "at": "q = (0, 1/5, 0)", "equivalent_wavevectors": 2, "frequency_cm-1": 50, "speed_km_per_s": 6.0, "lifetime_ps": 38, "percent_of_heat": 1.9}, {"branch": 1, "at": "q = (1/9, 0, 1/9)", "equivalent_wavevectors": 4, "frequency_cm-1": 36, "speed_km_per_s": 3.9, "lifetime_ps": 68, "percent_of_heat": 1.9}, {"branch": 3, "at": "q = (1/9, 0, 0)", "equivalent_wavevectors": 2, "frequency_cm-1": 53, "speed_km_per_s": 7.8, "lifetime_ps": 27, "percent_of_heat": 1.8}, {"branch": 3, "at": "q = (1/9, 1/5, 0)", "equivalent_wavevectors": 4, "frequency_cm-1": 72, "speed_km_per_s": 7.0, "lifetime_ps": 17, "percent_of_heat": 1.7}, {"branch": 1, "at": "q = (1/9, 0, 0)", "equivalent_wavevectors": 2, "frequency_cm-1": 24, "speed_km_per_s": 3.6, "lifetime_ps": 120, "percent_of_heat": 1.7}, {"branch": 3, "at": "q = (1/9, 1/5, 1/9)", "equivalent_wavevectors": 8, "frequency_cm-1": 83, "speed_km_per_s": 6.6, "lifetime_ps": 11, "percent_of_heat": 1.6}, {"branch": 1, "at": "q = (0, 1/5, 0)", "equivalent_wavevectors": 2, "frequency_cm-1": 29, "speed_km_per_s": 3.6, "lifetime_ps": 86, "percent_of_heat": 1.5}, {"branch": 1, "at": "q = (0, 0, 1/9)", "equivalent_wavevectors": 2, "frequency_cm-1": 25, "speed_km_per_s": 4.1, "lifetime_ps": 98, "percent_of_heat": 1.5}], "heat_capacity_weighted_anharmonic_linewidth_percent_of_frequency": 1.6, "cubic_forces_at_classical_thermal_displacements_percent_of_harmonic": 19, "four_phonon_percent_of_heat_carrying_phonons_scattering": 7, "tunnelling_percent_of_conductivity": 3}, "structure": {"cell": {"a": 5.57, "b": 8.249, "c": 6.014}, "sites": [["Cr", "4a", 0, 0, 0], ["V", "4c", 0, 0.3561, 0.25], ["O", "8f", 0, 0.2362, 0.0297], ["O", "8g", 0.2349, 0.9787, 0.25]], "relaxed_in": "r²SCAN+U (U = 1 eV on Cr and 1 eV on V)", "starting_structure": "a measured one from the Crystallography Open Database"}, "ground_state": {"method": "r²SCAN+U", "program": "dft", "energy_above_hull_meV_per_atom": 0, "magnetic_order": "antiferromagnetic"}, "notes_on_the_results": {"notes": ["The conductivity would be 7% higher without four-phonon scattering, and unchanged in the relaxation-time approximation.", "Our own correction for the longest sound waves, which phono3py's mesh samples poorly, gives 10% of the conductivity.", "Tunnelling isn't calculated again for the mean values without four-phonon scattering, with one isotope of each element and in grains, but is held at 0.41 W/(m K).", "By the fitted force constants, the lowest optical mode at Γ is 167 cm⁻¹, moving the atoms mostly along c, with 51% of its kinetic energy on O (50% on O1) and 49% on V; and the lowest mode of the waves that double the cell, at q = (1/2, 1/2, 0), is 95 cm⁻¹, moving the atoms mostly along b, with 37% of its kinetic energy on O (22% on O1 and 15% on O2), 34% on Cr and 29% on V.", "A separate calculation of its harmonic spectrum, by frozen waves, found no imaginary mode at its own wavevectors."]}, "run_times": {"this_property": ["Drawing of randomly displaced supercells: 2 s on 4 vCPUs (AMD EPYC).", "r²SCAN+U single point, 104 runs (spin-polarised): from 12 s (48 atoms, 6 k-points) to 40 s (60 atoms, 12 k-points) on 16 vCPUs, summing to 31 min.", "r²SCAN+U single point, 18 runs (36 atoms, spin-polarised): from 22 s (6 k-points) to 36 s (9 k-points) on 4 vCPUs (AMD EPYC), summing to 8.7 min.", "PBEsol+U single point, 2 runs (12 atoms, spin-polarised): 8 s (60 k-points) and 14 s (288 k-points) on 4 vCPUs.", "PBEsol+U relaxation (12 atoms, 60 k-points, spin-polarised, 6 steps): 9 s on 4 vCPUs (AMD EPYC 9R45).", "PBEsol+U single point with band energies, 2 runs (12 atoms, 288 k-points, spin-polarised): 21 s (bands at 113 k-points) and 32 s (bands at 42 k-points) on 4 vCPUs (Intel Xeon 6975P-C).", "PBEsol+U DFPT permittivity and Born charges with their ground state (12 atoms, 128 k-points, 512-point k-mesh for the field's response in a reduced basis, 1,024-point k-mesh for the sum of the electric susceptibility, spin-polarised): 2.2 min on 16 vCPUs (AMD EPYC).", "phono3py and FourPhonon, phonon Boltzmann transport with three-phonon scattering and randomly sampled four-phonon processes, after a fit of force constants to given forces (12 atoms, 810 three-phonon q-points): 5.4 min on 16 vCPUs (AMD EPYC).", "Together these used 11 vCPU-hours."]}}